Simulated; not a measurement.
{"formula": "Na3LiAg4F8", "space_group": "C2/m", "property": "band gap", "method": {"name": "HSE06, without phonons or spin–orbit coupling, but for the values that name the coupling", "program": "dft", "known_error": "In our tests on 80 compounds of Cu or Ag, HSE06 missed the measured gap by 0.35 eV on average, and was usually too narrow."}, "notes": ["Whether the gap is direct is left open, since the calculated cell is nearly 4 copies of a smaller one, whose bands it folds together."], "values": {"band_gap_eV": 3.23, "gap_type": null, "least_direct_gap_eV": null, "band_gap_with_spin_orbit_eV": 3.16}, "structure": {"cell": {"a": 11.002, "b": 6.353, "c": 6.849, "beta": 121.6}, "sites": [["Na", "2a", 0, 0, 0], ["Na", "4e", 0.25, 0.25, 0], ["Li", "2b", 0, 0.5, 0], ["Ag", "2c", 0, 0, 0.5], ["Ag", "2d", 0, 0.5, 0.5], ["Ag", "4f", 0.25, 0.25, 0.5], ["F", "4i", 0.2384, 0, 0.2191], ["F", "4i", 0.2786, 0, 0.7946], ["F", "8j", 0.0106, 0.2589, 0.7871]], "relaxed_in": "r²SCAN", "starting_structure": "a calculated one from the Alexandria database"}, "ground_state": {"method": "r²SCAN", "program": "dft", "energy_above_hull_meV_per_atom": 26, "band_gap_eV": 1.81, "magnetic_order": "none"}, "notes_on_the_results": {"notes": ["The gap with spin–orbit coupling is HSE06's, less the 0.07 eV that the coupling takes from the gap in r²SCAN on this structure."]}, "run_times": {"this_property": ["HSE06 single point with band energies (16 atoms, 48 k-points, bands at 4 k-points): 16 s on 16 vCPUs (Intel Xeon).", "r²SCAN+SOC single point with band energies (16 atoms, 48 k-points, with a search for the band edges over many further k-points): 20 s on 16 vCPUs (Intel Xeon).", "Together these used 9.6 vCPU-minutes.", "Of these, the runs added for a study of the band edges with spin–orbit coupling (methods run: r²SCAN+SOC) used 5.3 vCPU-minutes.", "A calculation may also rest on runs that weren't added for it."]}}